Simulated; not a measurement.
{"formula": "Ca2IrZn", "space_group": "R3m", "property": "one free layer's structure and bands, and the energy to peel it off the crystal", "method": {"name": "r²SCAN+rVV10", "program": "dft", "known_error": "Layers with moments or a Hubbard U are all but untested against measurement, and in our tests of r²SCAN+rVV10 on others its exfoliation energies lay within the wide scatter of measurements for three crystals and 35% under the one measurement for a fourth, and of gapless layers only graphene has been compared, whose work function it put 0.3 eV too low."}, "notes": ["The layer's values leave out spin–orbit coupling.", "r²SCAN can give a metal moments that the real one lacks, so the layer's may be false, and so may the bands that it has with them.", "The layer was relaxed with about 14 Å of vacuum between its images, keeping its symmetry, and wasn't tested for distortions or unstable vibrations. Its cell is converged to about 0.3% by its stress, with any steps made between relaxations in fixed cells.", "The space group and the ground state are the bulk crystal's, as are the sizes of the errors in the later notes, though their warnings about the method hold for the layer too."], "caution": "Some of these results are doubtful; see the notes after them.", "values": {"exfoliation_energy_meV_per_Å2": 39.6, "exfoliation_energy_meV_per_atom": 155, "layer_band_gap_eV": 0.0, "layer_states_at_fermi_level_per_eV_per_atom": 0.41, "layer_work_function_eV": 2.85, "layer_magnetic_order": "ferromagnetic", "layer_net_moment_μB_per_formula_unit": 0.36, "layer_thickness_between_outermost_nuclei_Å": 3.5, "layer_strain_when_freed_percent": 0.5, "layer_spacing_in_the_crystal_Å": 7.02, "shortest_contact_between_layers_Å": 4.21}, "structure": {"free_layer": {"layer_group_in_its_standard_setting": "p-6m2", "cell": {"a": 4.276, "b": 4.276, "gamma": 120.0}, "columns": ["element", "x", "y", "height_Å"], "atoms": [["Ca", 0.0, 0.0, -1.752], ["Ca", 0.0, 0.0, 1.752], ["Ir", 0.3333, 0.6667, 0.0], ["Zn", 0.6667, 0.3333, 0.0]], "relaxed_in": "r²SCAN+rVV10"}, "bulk_crystal": {"cell": {"a": 4.256, "c": 21.052}, "sites": [["Ca", "3a", 0, 0, 0], ["Ca", "3a", 0, 0, 0.1709], ["Ir", "3a", 0, 0, 0.4184], ["Zn", "3a", 0, 0, 0.7523]], "relaxed_in": "r²SCAN+rVV10", "starting_structure": "a calculated one from the Alexandria database"}}, "ground_state": {"method": "r²SCAN+rVV10", "program": "dft", "energy_above_hull_meV_per_atom": 72, "magnetic_order": "none"}, "notes_on_the_results": {"notes": ["Those differ slightly, which adds to the error of any difference between the runs, and can by itself fail a check.", "Unlike the crystal, the free layer has moments, from a start with parallel spins, which alone was tried.", "The shortest contact between the crystal's layers is Ca–Ca, which may be partly a chemical bond, unlike those in the van der Waals crystals of our tests."]}, "run_times": {"this_property": ["r²SCAN+rVV10 single point (4 atoms, 1,690 k-points): 48 s on 4 vCPUs (Intel Xeon).", "r²SCAN+rVV10 single point (4 atoms, 1,690 k-points): 31 s on 16 vCPUs (Intel Xeon).", "r²SCAN+rVV10 single point, 4 runs (4 atoms, 169 k-points, cell with vacuum): from 22 s to 65 s (spin-polarised) on 4 vCPUs, summing to 3.5 min.", "r²SCAN+rVV10 relaxation in a fixed cell, 3 runs (4 atoms, 169 k-points, spin-polarised, cell with vacuum, 4 steps): 42 to 90 s each on 16 vCPUs, summing to 3.0 min.", "r²SCAN+rVV10 single point with band energies (4 atoms, 169 k-points, bands at 90 k-points, spin-polarised, cell with vacuum): 24 s on 16 vCPUs (AMD EPYC).", "Together these used 80 vCPU-minutes."]}}